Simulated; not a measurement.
{"formula": "LaPdGa", "space_group": "P-62m", "property": "relaxed structure and formation energy", "method": {"name": "r²SCAN", "program": "dft", "known_error": "On alloys and other crystals with few anions or none in our tests, it missed measured formation enthalpies by 0.05 eV per atom and volumes by 1.5% on average. Its competing phases and elements may have used any of our builds. Put on one zero, their energies agreed within 0.13 meV per atom in nine of ten, but about one magnetic run in fifty ended in another state."}, "notes": ["A learned potential took the relaxation's first steps, and DFT finished it. No distortion of lower symmetry was looked for, except any that an order of spins or orbitals brings, so the crystal may be unstable against one.", "The hull is built from a list of measured and predicted phases of these elements, in the same method. Most of those were relaxed by a learned potential and then loosely by DFT, which in a few left the potential's cell as it was.", "In our tests the cohesive energies of 22 transition metals missed by 0.4 eV per atom on average, and a compound carries its elements' errors in proportion.", "The states at the Fermi level are averaged over about 0.1 eV.", "A label such as Pd1 counts that element's sites, in the structure's order.", "The formation energy is relative to double hcp La, fcc Pd (ferromagnetic in r²SCAN, unlike the real metal; the moments lower that metal by about 10 meV per Pd atom) and α-Ga."], "values": {"formation_energy_eV_per_atom": -0.874, "energy_above_hull_meV_per_atom": 16, "cohesive_energy_eV_per_atom": 4.5, "band_gap_eV": 0.0, "states_at_fermi_level_per_eV_per_atom": 0.71, "unenhanced_sommerfeld_coefficient_mJ_per_K2_per_mol_of_atoms": 1.68, "density_g_per_cm3": 8.04, "volume_Å3_per_atom": 21.69, "magnetic_order": "none", "dimensions_of_bonding": 3, "is_polar": false, "nearest_neighbours_Å": {"Pd–Ga": 2.69, "La–Pd": 3.05}, "neighbours": {"La": "5 Pd at 3.05 Å, 6 Ga (2 at 3.34 and 4 at 3.39 Å) and 4 La at 3.79 Å", "Pd1": "6 Ga at 2.69 Å and 3 La at 3.05 Å", "Pd2": "3 Ga at 2.90 Å and 6 La at 3.05 Å", "Ga": "4 Pd (2 at 2.69 and 2 at 2.90 Å), 2 Ga at 2.87 Å and 6 La (2 at 3.34 and 4 at 3.39 Å)"}, "lowest_mixture_of_other_formulas": [{"formula": "La3Pd4Ga4", "space_group": "Immm", "share_of_atoms": 0.611, "formation_energy_eV_per_atom": -0.882, "structure_is_by_analogy": true}, {"formula": "LaPd", "space_group": "Cmcm", "share_of_atoms": 0.222, "formation_energy_eV_per_atom": -0.844, "structure_is_from": "the Materials Project"}, {"formula": "LaGa2", "space_group": "P6/mmm", "share_of_atoms": 0.167, "formation_energy_eV_per_atom": -0.819, "structure_is_from": "the Materials Project"}], "energy_above_that_mixture_meV_per_atom": -11}, "structure": {"cell": {"a": 7.294, "c": 4.237}, "sites": [["La", "3f", 0.4188, 0, 0], ["Pd", "1a", 0, 0, 0], ["Pd", "2d", "1/3", "2/3", 0.5], ["Ga", "3g", 0.7729, 0, 0.5]], "relaxed_in": "r²SCAN", "before_relaxation": {"source": "a calculated one from the Alexandria database", "space_group": "P-62m", "cell": {"a": 7.31, "c": 4.267}, "sites": [["La", "3f", 0.4177, 0, 0], ["Pd", "1a", 0, 0, 0], ["Pd", "2d", "1/3", "2/3", 0.5], ["Ga", "3g", 0.7682, 0, 0.5]]}}, "notes_on_the_results": {"notes": ["The crystal lies 16 meV per atom above another structure of this formula, one built by analogy with a form of PrPdGa, in space group Pnma. That structure has a formation energy of −0.890 eV per atom and 21.8 Å³ per atom, and is listed with 12 atoms in its primitive cell. On its own mesh of k-points, that structure's gap is zero in r²SCAN.", "The relaxed crystal is itself among the listed phases, one built by analogy with a form of LaPdTl.", "No lower state came from starting with parallel or opposed spins."]}, "run_times": {"relaxation_and_ground_state": ["The learned potential PET-MAD, first guess at the structure, which DFT may not use (9 atoms): 12 s on 4 vCPUs (AMD EPYC).", "r²SCAN single point, 13 runs (9 atoms): from 11 s (324 k-points, light settings) to 54 s (225 k-points, spin-polarised, light settings) on 4 vCPUs, summing to 4.2 min.", "r²SCAN single point, 6 runs (18 atoms, spin-polarised, light settings): from 10 s (5×5×5 k-mesh) to 58 s (180 k-points) on 16 vCPUs, summing to 2.8 min.", "r²SCAN relaxation (9 atoms, 225 k-points, 6 steps): 24 s on 4 vCPUs (AMD EPYC).", "r²SCAN single point with band energies (9 atoms, 324 k-points, bands at 120 k-points): 10 s on 16 vCPUs (AMD EPYC).", "Together these used 67 vCPU-minutes."]}}